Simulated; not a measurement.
{"formula": "BaGe2As2", "space_group": "P4_2mc", "property": "self-trapping of a carrier as a small polaron", "of": {"carrier": "electron"}, "method": {"name": "r²SCAN+rVV10 supercell at one k-point, searched from several distortions in PBEsol, with the carrier's self-interaction avoided by taking its energy from an orbital of the distorted, neutral cell and its forces from a run with a twentieth of it", "program": "VASP 6.6.1, with our DFT code for the permittivities", "known_error": "In 34 cases in oxides and halides, of which only three were free holes, it agreed with measurement on whether a carrier traps itself."}, "notes": ["A starting distortion around a single atom was calculated for Ge and Ba, and for no other element.", "Only a few of the crystal's bonds and sites were distorted, so a trap elsewhere isn't ruled out."], "caution": "The crystal's structure or ground state is in some doubt; see the notes after the results.", "structure": {"cell": {"a": 7.815, "c": 8.663}, "sites": [["Ba", "2a", 0, 0, 0], ["Ba", "2c", 0, 0.5, 0.023], ["Ge", "4e", 0.1633, 0.5, 0.6076], ["Ge", "4e", 0.3346, 0.5, 0.3673], ["As", "8f", 0.2307, 0.2457, 0.7555]], "relaxed_in": "r²SCAN+rVV10", "starting_structure": "a measured one from the Crystallography Open Database"}, "values": {"trapping_energy_eV": 0.0}, "ground_state": {"method": "r²SCAN+rVV10", "program": "our DFT code", "energy_above_hull_meV_per_atom": 0, "magnetic_order": "none"}, "notes_on_the_results": {"notes": ["The supercell has 60 atoms, and its images lie 11.1 Å apart. In that cell, at one mean-value k-point, away from Γ, VASP relaxed seven starting distortions with PBEsol, in which none bound the electron, and then the likeliest of them with r²SCAN+rVV10. In r²SCAN+rVV10, at that k-point, the undistorted cell's lowest empty orbital is 48% on Ge, 29% on Ba and 24% on As, counting only what lies within spheres about the atoms, which would miss much of it if it is s-like.", "No self-trapped electron was found. From the likeliest starting structure it spread too far to count as localised in both functionals, even when the forces that it exerts on the atoms were artificially increased. So the trapping energy is given as 0. A large polaron, wider than the cell, isn't ruled out.", "The remaining notes are on the crystal's structure and ground state.", "In r²SCAN+rVV10, a gap as narrow as this crystal's is often half the real one, or less."]}, "run_times": {"this_property": ["Our DFT code, r²SCAN single point, 2 runs (20 atoms): 18 s (3×3×3 k-mesh) and 43 s (5×5×5 k-mesh) on 4 vCPUs (AMD EPYC).", "Our DFT code, r²SCAN single point with band energies, 2 runs (20 atoms, 48 k-points): 18 s (bands at 16 k-points) and 30 s (bands at 46 k-points) on 16 vCPUs (AMD EPYC).", "Our DFT code, r²SCAN DFPT Γ-point phonons, permittivity and Born charges with their ground state (20 atoms, 5×5×5 k-mesh, further k-points of its own for the field's response): 7.5 min on 16 vCPUs (AMD EPYC)."]}}